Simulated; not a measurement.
{"formula": "C20H24Cd2Cl4N2O4", "space_group": "P-1", "property": "band gap", "method": {"name": "HSE06, without phonons or spin–orbit coupling, but for the values that name the coupling", "program": "dft", "known_error": "In our tests on 150 semiconductors to which it gave 1 to 4 eV, HSE06 missed the measured gap by 0.3 eV on average, and was up to about 1 eV too narrow in ionic ones."}, "notes": ["HSE06's band edges were sought on its k-mesh, at points where the ground state's bands lie at or near their edges, and where its own levels pointed to a narrower gap. So a place that symmetry doesn't fix is usually taken from those bands, and is only rough.", "Coordinates of k are in the reciprocal axes of the conventional cell."], "values": {"band_gap_eV": 2.89, "gap_type": "indirect, but nearly direct", "valence_top_at": "zone-boundary point k = (0, 0.5, 0)", "conduction_bottom_at": "near k = (0.26, −0.43, 0.45)", "least_direct_gap_eV": 2.92, "least_direct_gap_at": "zone-boundary point k = (0, 0.5, −0.5)", "band_gap_with_spin_orbit_eV": 2.89}, "structure": {"cell": {"a": 7.155, "b": 8.092, "c": 11.297, "alpha": 106.05, "beta": 99.75, "gamma": 99.63}, "sites": [["N", "2i", 0.2198, 0.2459, 0.7738], ["H", "2i", 0.0245, 0.2192, 0.6049], ["H", "2i", 0.1088, 0.23, 0.8218], ["H", "2i", 0.0803, 0.0184, 0.6224], ["H", "2i", 0.1049, 0.4777, 0.1883], ["H", "2i", 0.1506, 0.4029, 0.3868], ["H", "2i", 0.2053, 0.5033, 0.7701], ["H", "2i", 0.2542, 0.1712, 0.5862], ["H", "2i", 0.3585, 0.4928, 0.908], ["H", "2i", 0.3246, 0.1854, 0.8061], ["H", "2i", 0.3501, 0.6262, 0.5873], ["H", "2i", 0.4357, 0.4486, 0.7633], ["H", "2i", 0.4524, 0.0805, 0.3016], ["Cd", "1a", 0, 0, 0], ["Cd", "1d", 0.5, 0, 0], ["C", "2i", 0.1386, 0.1573, 0.6365], ["C", "2i", 0.1896, 0.5778, 0.2748], ["C", "2i", 0.2173, 0.5348, 0.3891], ["C", "2i", 0.2517, 0.7863, 0.1516], ["C", "2i", 0.2736, 0.7415, 0.2724], ["C", "2i", 0.3107, 0.4359, 0.8057], ["C", "2i", 0.3272, 0.657, 0.4992], ["C", "2i", 0.3876, 0.8742, 0.3855], ["C", "2i", 0.4152, 0.8294, 0.5011], ["C", "2i", 0.4719, 0.0441, 0.3876], ["O", "2i", 0.0845, 0.7975, 0.1013], ["O", "2i", 0.4035, 0.8123, 0.1106], ["Cl", "2i", 0.1752, 0.8676, 0.8197], ["Cl", "2i", 0.3225, 0.2226, 0.1143]], "relaxed_in": "r²SCAN+rVV10", "starting_structure": "a measured one from the Crystallography Open Database"}, "ground_state": {"method": "r²SCAN+rVV10", "program": "dft", "energy_above_hull_meV_per_atom": 127, "band_gap_eV": 2.29, "magnetic_order": "none"}, "notes_on_the_results": {"notes": ["Spin–orbit coupling doesn't change the gap in r²SCAN on this structure, and so is taken not to change HSE06's.", "The remaining notes are on the crystal's structure and ground state.", "Its volume ends 5% smaller than in the measured structure from which it began. The calculation leaves out thermal and zero-point expansion."]}, "run_times": {"this_property": ["HSE06 single point with band energies (56 atoms, 18 k-points, bands at 7 k-points): 41 s on 32 vCPUs (AMD EPYC).", "r²SCAN single point, 2 runs (56 atoms): 9 s (18 k-points) and 22 s (72 k-points) on 16 vCPUs (AMD EPYC).", "r²SCAN single point with band energies, 3 runs (56 atoms, 18 k-points): from 12 s (bands at 15 k-points) to 26 s (bands at 68 k-points) on 16 vCPUs (AMD EPYC), summing to 62 s.", "r²SCAN+SOC single point with band energies (56 atoms, 18 k-points, with a search for the band edges over many further k-points): 72 s on 16 vCPUs (AMD EPYC).", "Together these used 66 vCPU-minutes.", "Of these, the runs added for a study of the band edges with spin–orbit coupling (methods run: r²SCAN, r²SCAN+SOC) used 44 vCPU-minutes.", "A calculation may also rest on runs that weren't added for it."]}}